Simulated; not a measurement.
{"formula": "YAl3O6", "space_group": "C2/c", "property": "band gap under pressure", "method": {"name": "r²SCAN, from cells of slightly less and more volume with the shape and atoms relaxed, at 0 K", "program": "dft", "known_error": "In our tests of r²SCAN on nine mostly stiff crystals without moments, the gap's dE/d ln V was on average 1.0 eV from the measured one and its dE/dP 7 meV per GPa, though a soft crystal's error per GPa can be many times that."}, "notes": ["The remaining notes are on the crystal's structure and ground state.", "The gap in r²SCAN is typically 20 to 30% too narrow, by our tests."], "caution": "The crystal's structure or ground state is in some doubt; see the notes after the results.", "structure": {"cell": {"a": 9.83, "b": 8.524, "c": 5.253, "beta": 104.29}, "sites": [["Y", "4e", 0, 0.1819, 0.25], ["Al", "4e", 0, 0.5869, 0.25], ["Al", "8f", 0.2141, 0.1011, 0.7844], ["O", "8f", 0.1015, 0.4113, 0.1199], ["O", "8f", 0.1255, 0.2711, 0.6566], ["O", "8f", 0.1399, -0.0329, 0.5326]], "relaxed_in": "r²SCAN", "starting_structure": "a calculated one from the Alexandria database"}, "values": {"gap_slope_with_pressure_meV_per_GPa": 41.7, "gap_slope_with_log_volume_eV": -7.09, "least_direct_gap_slope_with_log_volume_eV": -7.49, "hydrostatic_bulk_modulus_GPa": 170}, "ground_state": {"method": "r²SCAN", "program": "dft", "energy_above_hull_meV_per_atom": 42, "band_gap_eV": 5.25, "magnetic_order": "none"}, "notes_on_the_results": {"notes": ["With 2% less and more volume (steps of 0.02 in ln V), and the shape and atoms relaxed, the pressure changes by +3.54 and −3.26 GPa, which is a bulk modulus of 170 GPa. Each 1% of volume changes a by 0.32%, b by 0.39% and c by 0.33%, and the angles too.", "The r²SCAN gap changes by +145 meV when squeezed and by −139 meV when stretched, so dE/d ln V is −7.09 eV and dE/dP is 41.7 meV per GPa.", "The least direct gap changes by +153 meV when squeezed and by −147 meV when stretched, so its dE/d ln V is −7.49 eV and its dE/dP is 44.0 meV per GPa.", "The remaining notes are on the crystal's structure and ground state.", "The crystal's relaxation moved far from the starting structure."]}, "run_times": {"this_property": ["r²SCAN relaxation in a fixed cell, 7 runs (20 atoms, 180 k-points): from 12 s (3 steps) to 26 s (5 steps) on 16 vCPUs (AMD EPYC), summing to 2.2 min.", "r²SCAN single point with band energies, 3 runs (20 atoms, 48 k-points, bands at 58 k-points): 6 to 8 s each on 16 vCPUs (AMD EPYC), summing to 21 s.", "Together these used 41 vCPU-minutes."]}}